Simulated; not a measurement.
{"formula": "NaFe2Mo3O12", "space_group": "P-1", "property": "altermagnetism and spin splitting", "method": {"name": "r²SCAN+U (U = 2.5 eV on Fe and 2.7 eV on Mo)", "program": "dft", "known_error": "Its classing of a given order agreed with a second analysis for all 137 antiferromagnets in our tests, so it is as sure as the calculated order and structure."}, "notes": ["The remaining notes are on the crystal's structure and ground state.", "In our tests on oxides, the gap in r²SCAN with a U missed measured ones by 0.5 eV on average, and was about as often too wide as too narrow.", "r²SCAN+U can choose the wrong magnetic order, or give one to a crystal that really has none."], "structure": {"cell": {"a": 6.828, "b": 6.884, "c": 11.704, "alpha": 77.03, "beta": 76.6, "gamma": 88.94}, "sites": [["Na", "2i", 0.1849, 0.11, 0.3705], ["Fe", "2i", 0.3088, 0.7947, 0.9069], ["Fe", "2i", 0.3198, 0.1873, 0.6889], ["Mo", "2i", 0.2041, 0.7052, 0.2422], ["Mo", "2i", 0.2492, 0.255, 0.9998], ["Mo", "2i", 0.3451, 0.7473, 0.6035], ["O", "2i", 0.0074, 0.7504, 0.9289], ["O", "2i", 0.0191, 0.1659, 0.7137], ["O", "2i", 0.1499, 0.842, 0.5385], ["O", "2i", 0.1723, 0.4505, 0.2922], ["O", "2i", 0.2835, 0.7612, 0.0797], ["O", "2i", 0.2768, 0.0962, 0.895], ["O", "2i", 0.3054, 0.4914, 0.66], ["O", "2i", 0.3297, 0.4993, 0.9196], ["O", "2i", 0.3505, 0.8638, 0.7305], ["O", "2i", 0.3871, 0.7959, 0.3035], ["O", "2i", 0.3862, 0.1755, 0.1122], ["O", "2i", 0.4184, 0.2024, 0.5012]], "relaxed_in": "r²SCAN+U (U = 2.5 eV on Fe and 2.7 eV on Mo)", "starting_structure": "a measured one from the Crystallography Open Database"}, "values": {"is_altermagnet": false, "largest_spin_moment_within_a_sphere_μB": 3.99}, "ground_state": {"method": "r²SCAN+U", "program": "dft", "energy_above_hull_meV_per_atom": 9, "magnetic_order": "antiferromagnetic"}, "notes_on_the_results": {"notes": ["In the calculated order, spins are parallel out to 3.26 Å, and opposed in all of the Fe1–Fe1 pairs at 5.02 Å and in all at 5.13 Å. An element's sites are numbered as they come in the structure. The real crystal's pattern can be another.", "It isn't an altermagnet, since a translation takes one spin's atoms to the other's, which makes the two spins' bands the same at every k-point. None of the orders that were searched is one."]}}